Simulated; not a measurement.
{"formula": "Cs2NiCrSe4", "space_group": "C2/c", "property": "altermagnetism and spin splitting", "method": {"name": "r²SCAN+rVV10", "program": "dft", "known_error": "Its classing of a given order agreed with a second analysis for all 137 antiferromagnets in our tests, so it is as sure as the calculated order and structure."}, "notes": ["In the calculated order, spins are opposed in all of the Cr–Ni pairs at 2.69 Å and in none at 2.83 Å. The real crystal's pattern can be another.", "The remaining notes are on the crystal's structure and ground state.", "r²SCAN's large moments can open a gap in a chalcogenide or pnictide of Fe, Co or Ni that is really a metal, as FeSe is, though a real gap may also be over twice as wide.", "r²SCAN+rVV10 can choose the wrong magnetic order, or give one to a crystal that really has none."], "structure": {"cell": {"a": 14.713, "b": 5.518, "c": 13.432, "beta": 117.16}, "sites": [["Cs", "8f", 0.1808, 0.2461, 0.0993], ["Ni", "4e", 0, 0.0114, 0.25], ["Cr", "4e", 0, 0.498, 0.25], ["Se", "8f", 0.0576, 0.2556, 0.6535], ["Se", "8f", 0.1329, 0.2576, 0.3724]], "relaxed_in": "r²SCAN+rVV10", "starting_structure": "a calculated one from the Alexandria database"}, "values": {"is_altermagnet": false, "largest_spin_moment_within_a_sphere_μB": 1.81}, "ground_state": {"method": "r²SCAN+rVV10", "program": "dft", "energy_above_hull_meV_per_atom": 61, "magnetic_order": "antiferromagnetic"}, "notes_on_the_results": {"notes": ["It isn't an altermagnet, since a translation takes one spin's atoms to the other's, which makes the two spins' bands the same at every k-point. None of the orders that were searched is one.", "The remaining notes are on the crystal's structure and ground state.", "The crystal's relaxation began in space group Fddd with 16 atoms in the primitive cell, and didn't keep that symmetry."]}}